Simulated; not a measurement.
{"formula": "Fr2K4Zn2O5", "space_group": "C2/m", "property": "refractive index and optical absorption", "method": {"name": "r²SCAN by independent particles, moved to HSE06's gap, without excitons, local fields, phonons or spin–orbit coupling", "program": "dft", "known_error": "In our tests on 54 crystals with direct gaps over 1.2 eV, it missed the refractive index measured below the gap by 3% on average, while Abbe numbers were about a quarter too high, and absorption near the edge was often only half the measured."}, "notes": ["The onsets share the error of HSE06's gap. In our tests on 31 oxides and halides of Zn, Cd, Ga, In, Ge, Sn or Sb, HSE06's gap was nearly always narrower than the measured one, by 0.55 eV on average.", "The remaining notes are on the crystal's structure and ground state.", "Nearly all the compounds of Fr from which the hull is built are copies of like elements' compounds, so a missing competing phase is likelier than usual.", "The gap of an oxide of Zn, Cd, In or tetravalent Sn in r²SCAN is often half the real one."], "structure": {"cell": {"a": 7.025, "b": 11.461, "c": 6.927, "beta": 89.5}, "sites": [["Fr", "4i", 0.3261, 0, 0.2963], ["K", "4g", 0, 0.2315, 0], ["K", "4h", 0, 0.2254, 0.5], ["Zn", "4i", 0.199, 0, 0.806], ["O", "2a", 0, 0, 0], ["O", "8j", 0.2123, 0.3534, 0.2707]], "relaxed_in": "r²SCAN", "starting_structure": "a guess, made by putting other elements into another crystal's structure, with its cell estimated from like compounds, by learned potentials and a fit to DFT's volumes"}, "values": {"refractive_index_at_long_wavelengths": 1.8, "electronic_permittivity": 3.25, "refractive_index_at_589_nm": 1.86, "refractive_index_at_589_nm_by_polarisation": {"at 38° from c": 1.81, "along b": 1.88, "at 38° from a": 1.89}, "birefringence_at_long_wavelengths": 0.05, "birefringence_at_589_nm": 0.075, "abbe_number": 16, "onset_of_direct_absorption_at_1_per_μm_eV": 2.93, "onset_above_band_gap_eV": 0.07, "onset_of_direct_absorption_at_10_per_μm_eV": 4.68, "direct_absorption_at_589_nm_per_μm": 0, "efficiency_of_an_ideal_solar_cell_0.5_μm_thick_by_direct_absorption_percent": 5.1}, "ground_state": {"method": "r²SCAN", "program": "dft", "energy_above_hull_meV_per_atom": 0, "magnetic_order": "none"}, "notes_on_the_results": {"notes": ["Every transition is moved up by 0.91 eV, which makes the least direct gap 2.88 eV, as in HSE06. The band gap in HSE06 is 2.86 eV, and without phonons nothing is absorbed between the two.", "The transition across r²SCAN's least direct gap, at Γ, is weak: its Kane energy 2|p|²/m is 0.91 eV, as a mean over polarisations. The first transition at that point whose mean Kane energy is 1 eV or more lies 1.39 eV higher.", "Some polarisation reaches 1 per μm at 2.89 eV, and at 3.73 eV all of them do, a spread of 0.85 eV. The first polarisation lies at 41° from a and the last at 41° from c, 89° apart.", "Up to 10 eV, the mean ε₂, smoothed by 0.1 eV, has peaks of 0.73 at 3.9 eV and 3.2 at 6.5 eV.", "Sunlight (AM1.5G) offers 2.7 mA/cm² above the band gap of 2.86 eV, of which a film 500 nm thick on a mirror, with no reflection at its front, absorbs 2.2. With only the radiative loss of a perfect absorber with that gap, a film's efficiency would be 5.1%."]}, "run_times": {"this_property": ["HSE06 single point with band energies (13 atoms, 32 k-points, bands at 3 k-points): 15 s on 16 vCPUs (AMD EPYC).", "r²SCAN single point with independent-particle optics, 2 runs (13 atoms, 60 k-points): 49 s (1 k-point for the optics, 22 empty bands) and 17 min (53 empty bands, k·p interpolation between the k-points) on 4 vCPUs (Intel Xeon).", "Together these used 74 vCPU-minutes."]}}